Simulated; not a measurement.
{"formula": "Fe16SiC4", "space_group": "C2/m", "property": "magnetic ground state among collinear orders", "method": {"name": "r²SCAN", "program": "dft", "known_error": "On metals of V to Ni other than oxides and halides in our tests, it told rightly whether a magnet has a net moment or is an antiferromagnet in 82 of 96, made strong magnets' net moments 14% too large on average, and gave moments to 13 of 22 that have no magnetic order. Its competing phases and elements may have used any of our builds. Put on one zero, their energies agreed within 0.13 meV per atom in nine of ten, but about one magnetic run in fifty ended in another state."}, "notes": ["The moments are spins alone, and a site's is that within a sphere whose radius is about 0.4 of its atom's shortest bond.", "A label such as Fe1 counts that element's sites, in the structure's order.", "Moments that are too large can reverse the polarisation's sign, as they do in iron.", "r²SCAN puts the magnetic metals Cr, Fe and Co too low in energy beside many of their compounds, so one that has been made can seem unstable, most of all where that element is among its competing phases.", "In our tests r²SCAN made most magnetic metals' net moments too large, a few by over half. A weak moment can be several times too large, and even a large one may not be real."], "caution": "Some of these results are doubtful; see the notes after them.", "values": {"magnetic_order": "ferromagnetic", "kind_of_order_is_decided_in_this_method": true, "net_moment_μB_per_formula_unit": 39.33, "magnetisation_T": 2.13, "site_moments_μB": {"Fe1": 2.51, "Fe2": 2.43, "Fe3": 2.64, "Fe4": 3.12, "Fe5": 2.32, "Fe6": 2.3, "Si": -0.12, "C": -0.16}, "spin_polarisation_at_fermi_level_percent": -24, "list_of_orders": [{"order": "parallel spins", "energy_meV_per_magnetic_atom": 0}, {"order": "spins opposed in none of the Fe6–Fe6 pairs at 2.36 Å, none of the Fe1–Fe6 pairs at 2.41 Å, none of the Fe1–Fe3 pairs at 2.45 Å, all of the Fe2–Fe5 pairs at 2.57 Å and all of the Fe2–Fe4 pairs at 2.60 Å", "energy_meV_per_magnetic_atom": 82}, {"order": "spins opposed in all of the Fe6–Fe6 pairs at 2.36 Å, none of the Fe1–Fe6 pairs at 2.41 Å, none of the Fe1–Fe3 pairs at 2.45 Å, none of the Fe2–Fe5 pairs at 2.57 Å and all of the Fe2–Fe4 pairs at 2.60 Å", "energy_meV_per_magnetic_atom": 89}]}, "structure": {"cell": {"a": 9.818, "b": 7.859, "c": 6.321, "beta": 117.91}, "sites": [["Fe", "4g", 0, 0.3299, 0], ["Fe", "4i", 0.1102, 0, 0.213], ["Fe", "4i", 0.292, 0, 0.6952], ["Fe", "4i", 0.3866, 0, 0.2539], ["Fe", "8j", 0.1151, 0.2622, 0.4603], ["Fe", "8j", 0.1508, 0.1576, 0.8715], ["Si", "2c", 0, 0, 0.5], ["C", "8j", 0.2074, 0.2257, 0.2194]], "relaxed_in": "r²SCAN", "starting_structure": "a guess, made by putting other elements into another crystal's structure, and relaxing or resizing it with learned potentials"}, "ground_state": {"method": "r²SCAN", "program": "dft", "energy_above_hull_meV_per_atom": 103}, "notes_on_the_results": {"notes": ["By their coarse meshes of k-points, the list's energies can be several meV off.", "The polarisation is averaged over about 0.1 eV, and is negative since it favours the minority spin.", "This is the lowest state found from 53 collinear starts. The list's distances and energies, per Fe, are from rougher runs with fewer k-points, on the structure relaxed from parallel spins. With the two compared states relaxed and with the full k-points, the best other state (spins opposed in all of the Fe6–Fe6 pairs at 2.36 Å, none of Fe1–Fe6 at 2.41 Å, none of Fe1–Fe3 at 2.45 Å, none of Fe2–Fe5 at 2.57 Å and all of Fe2–Fe4 at 2.60 Å) lies 67 meV per Fe higher. The list leaves out further states, from +106 up.", "The best other state, which lay at +89 meV per Fe in the rougher runs, has relaxed into a structure that differs from the ground state's by a strain of up to 2.2% and shifts of up to 0.11 Å. A start with parallel spins that is relaxed from there reaches no clearly lower form."]}}